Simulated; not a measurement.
{"formula": "SrOsO3", "space_group": "C2/m", "property": "Bader charges", "method": {"name": "r²SCAN, with Bader's analysis of the density", "program": "our DFT code", "known_error": "In our tests on over 100 crystals, our DFT code's and VASP's mean charges of an element differed by 0.01 e in the median, and by about 0.3 e at most, in perchlorates, where our DFT code's match a calculation with all the electrons."}, "notes": ["A Bader charge is not an oxidation state: in a salt it's usually smaller, and in an alloy it also counts how the atoms share the space.", "Our own script averages the atoms' charges, and gives any maximum of the density on a bond between two like atoms of a non-metal or metalloid to those atoms.", "The values leave out spin–orbit coupling.", "The remaining notes are on the crystal's structure and ground state.", "The magnetic orders were compared without spin–orbit coupling, which is strong on Os, and can change which is lowest.", "r²SCAN can choose the wrong magnetic order, or give one to a crystal that really has none."], "caution": "The crystal's structure or ground state is in some doubt; see the notes after the results.", "values": {"mean_charges_e": {"Sr": 1.67, "Os": 1.73, "O": -1.13}, "mean_basin_volumes_Å3": {"Sr": 16.9, "Os": 14.5, "O": 15.0}}, "structure": {"cell": {"a": 12.936, "b": 5.755, "c": 4.235, "beta": 103.35}, "sites": [["Sr", "4i", 0.1635, 0, 0.2053], ["Os", "4i", 0.4369, 0, 0.2723], ["O", "4g", 0, 0.2832, 0], ["O", "8j", 0.1603, 0.2683, 0.6931]], "relaxed_in": "r²SCAN", "starting_structure": "a calculated one from the Alexandria database"}, "ground_state": {"method": "r²SCAN", "program": "our DFT code", "energy_above_hull_meV_per_atom": 2, "magnetic_order": "antiferromagnetic"}, "notes_on_the_results": {"notes": ["The remaining notes are on the crystal's structure and ground state.", "Without a U, the gap in r²SCAN of a compound with moments on an open d shell can be several times too narrow."]}, "run_times": {"this_property": ["Our DFT code, r²SCAN single point with Bader charges (20 atoms, 140 k-points, spin-polarised): 41 s on 16 vCPUs (Intel Xeon)."]}}